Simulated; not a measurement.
{"formula": "KAgMnI4", "space_group": "I-4", "property": "altermagnetism and spin splitting", "method": {"name": "r²SCAN+U+rVV10 (U = 1.7 eV on Mn)", "program": "dft", "known_error": "Its classing of a given order agreed with a second analysis for all 137 antiferromagnets in our tests, so it is as sure as the calculated order and structure."}, "notes": ["These values belong to the calculated collinear order, which may well not be the real one, and another order would have others.", "In the calculated order, spins are opposed in half of the Mn–Mn pairs at 7.10 Å and in all at 7.83 Å. The real crystal's pattern can be another.", "The values leave out spin–orbit coupling.", "The remaining notes are on the crystal's structure and ground state.", "In our tests on five chlorides and bromides, the gap in r²SCAN with a U was up to 1.5 eV too narrow.", "With spin–orbit coupling a gap in r²SCAN+U+rVV10 is usually too narrow, so it needn't be nearer the real one than the gap without.", "r²SCAN+U+rVV10 can choose the wrong magnetic order, or give one to a crystal that really has none."], "caution": "The crystal's structure or ground state is in some doubt; see the notes after the results.", "structure": {"cell": {"a": 7.829, "c": 8.902}, "sites": [["K", "2a", 0, 0, 0], ["Ag", "2b", 0, 0, 0.5], ["Mn", "2c", 0, 0.5, 0.25], ["I", "8g", 0.2049, 0.2283, 0.3338]], "relaxed_in": "r²SCAN+U+rVV10 (U = 1.7 eV on Mn)", "starting_structure": "a calculated one from the Alexandria database"}, "values": {"is_altermagnet": false, "largest_spin_moment_within_a_sphere_μB": 4.56}, "ground_state": {"method": "r²SCAN+U+rVV10", "program": "dft", "energy_above_hull_meV_per_atom": 63, "magnetic_order": "antiferromagnetic"}, "notes_on_the_results": {"notes": ["It isn't an altermagnet, since a translation takes one spin's atoms to the other's, which makes the two spins' bands the same at every k-point. None of the orders that were searched is one.", "The remaining notes are on the crystal's structure and ground state.", "The crystal's relaxation moved far from the starting structure.", "The spins lie 7.1 Å or more apart and hardly couple, so they would be paramagnetic at all but the lowest temperatures."]}}